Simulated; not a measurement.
{"formula": "NiPt3", "space_group": "R-3m", "property": "magnetic ground state among collinear orders", "method": {"name": "r²SCAN", "program": "dft", "known_error": "On metals of V to Ni other than oxides and halides in our tests, it told rightly whether a magnet has a net moment or is an antiferromagnet in 82 of 96, made strong magnets' net moments 14% too large on average, and gave moments to 13 of 22 that have no magnetic order. Its competing phases and elements may have used one too. Put on one zero, their energies agreed within 0.13 meV per atom in nine of ten, but about one magnetic run in fifty ended in another state."}, "notes": ["The moments are spins alone, and a site's is that within a sphere whose radius is about 0.4 of its atom's shortest bond.", "A label such as Pt1 counts that element's sites, in the structure's order.", "The values with spin–orbit coupling rest on a further run, with no atom moved and the spins started along c. All the others leave it out.", "The polarisation is averaged over about 0.1 eV.", "Moments that are too large can reverse the polarisation's sign, as they do in iron.", "In our tests r²SCAN made most magnetic metals' net moments too large, a few by over half. A weak moment can be several times too large, and even a large one may not be real."], "caution": "Some of these results are doubtful; see the notes after them.", "structure": {"cell": {"a": 2.737, "c": 26.672}, "sites": [["Ni", "3a", 0, 0, 0], ["Pt", "3b", 0, 0, 0.5], ["Pt", "6c", 0, 0, 0.2565]], "relaxed_in": "r²SCAN", "starting_structure": "a calculated one from the Alexandria database"}, "values": {"magnetic_order": "ferromagnetic", "kind_of_order_is_decided_in_this_method": false, "net_moment_μB_per_formula_unit": 1.71, "magnetisation_T": 0.34, "site_moments_μB": {"Ni": 1.12, "Pt1": 0.15, "Pt2": 0.26}, "spin_polarisation_at_fermi_level_percent": 19, "with_spin_orbit": {"sizes_of_spin_moments_μB": {"Ni": 1.11, "Pt": {"from": 0.14, "to": 0.26}}, "net_spin_moment_μB_per_formula_unit": 1.68}, "without_it_on_the_same_k_points": {"sizes_of_spin_moments_μB": {"Ni": 1.13, "Pt": {"from": 0.15, "to": 0.26}}, "net_spin_moment_μB_per_formula_unit": 1.71}, "list_of_orders": [{"order": "parallel spins", "energy_meV_per_magnetic_atom": 0}, {"order": "spins opposed in none of the Ni–Ni pairs at 2.74 Å and all at 9.02 Å", "energy_meV_per_magnetic_atom": 4.6}, {"order": "spins opposed in 1/3 of the Ni–Ni pairs at 2.74 Å and 1/6 at 9.02 Å", "energy_meV_per_magnetic_atom": 55}, {"order": "spins opposed in 2/3 of the Ni–Ni pairs at 2.74 Å and 2/3 at 9.02 Å", "energy_meV_per_magnetic_atom": 58}]}, "ground_state": {"method": "r²SCAN", "program": "dft", "energy_above_hull_meV_per_atom": 3}, "notes_on_the_results": {"notes": ["By their coarse meshes of k-points, the list's energies can be several meV off.", "The magnetic order is undecided, since the lowest states are too close to rank with confidence. One of them has opposed spins and no net moment, and the values are for another.", "This is the lowest state found from eight collinear starts. The list's distances and energies, per Ni, are from rougher runs with fewer k-points, on the structure relaxed from parallel spins. With the full k-points, and relaxed only where that promised a gain, the best other state lies 1.7 meV per Ni higher. The list leaves out further states, from +62 up."]}}